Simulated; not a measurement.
{"title": "Infrared bands before and after a step. Later ligand exchange, on hydroxylated α-Al₂O₃(0001), with 15.3 bridging OH per nm²: first HfCl₄ binds at O–H and loses Cl as HCl; and in this step the grafted group loses Cl as HCl to another O–H", "sort": "later ligand exchange", "process": "Steps of this sort occur in a precursor's half-cycle of atomic layer deposition. These molecules and this surface are one of many combinations that were calculated for comparison, and need not be a working process.", "equation": "O–H* + O–HfCl₃* → (O)₂HfCl₂* + HCl", "notation": "A star marks what is bound to the surface. The atoms before a grafted atom count the surface's hydrogens that its ligands have taken, and it may be bonded to more.", "surface": "hydroxylated α-Al₂O₃(0001), with 15.3 bridging OH per nm², carrying the product of O–H* + HfCl₄ → O–HfCl₃* + HCl. Its Hf atom is bonded to one O and two OH of the face's own", "molecules": ["HfCl₄, hafnium tetrachloride", "HCl, hydrogen chloride"], "series": [{"series": "on several surfaces: first HfCl₄ binds at X–H and loses Cl as HCl; and in this step the grafted group loses Cl as HCl to another X–H", "what_changes": "the surface", "here": "hydroxylated α-Al₂O₃(0001), with 15.3 bridging OH per nm²"}, {"series": "on hydroxylated α-Al₂O₃(0001), with 15.3 bridging OH per nm²: first MCl₄ binds at O–H and loses Cl as HCl; and in this step the grafted group loses Cl as HCl to another O–H", "what_changes": "the central atom M", "here": "Hf"}, {"series": "on hydroxylated α-Al₂O₃(0001), with 15.3 bridging OH per nm²: first HfL₄ binds at O–H and loses L as HL; and in this step the grafted group loses L as HL to another O–H", "what_changes": "the ligand L", "here": "Cl"}, {"series": "on hydroxylated α-Al₂O₃(0001), with 15.3 bridging OH per nm²: HfCl₄ loses one Cl after another, the first as it arrives from the gas", "what_changes": "the number of ligands already lost", "here": 1}], "method": {"structures": "The slab was cut from the bulk crystal, with 4 Al–O₃–Al layers, of which the lowest is held. Each outer Al was replaced by three H. Its back is bare and relaxed. The cell has r²SCAN+rVV10's own lattice constants. A learned potential (or in a few steps a rule) proposed the step's product, and r²SCAN+rVV10 in our DFT code relaxed it and the surface before the step. Lower forms may exist. The periodic cell is 12.58 by 12.58 Å at 120°, with about 10 Å of vacuum along z. For this record each method relaxed all but the 35 held atoms again, in that same cell, by our quasi-Newton optimiser on VASP's forces, to 0.015 eV/Å unless a doubt says otherwise.", "dft": "Plane-wave PAW DFT in VASP 6.6.1, with a cutoff of 520 eV, the Γ point alone, Gaussian smearing of 0.01 eV, a dipole correction, and no spin unless a note says so. A value is r²SCAN+rVV10's unless it names another method.", "vibrations": "Each method's force constants are from central differences of its forces, at ±0.03 Å, or ±0.015 Å for an H on C, N, O, F or another H. Only the atoms whose positions are listed move: the added and the reacting groups, some other groups whose bond to H the step stretches, shortens or turns, and some of the atoms that hold them. The others are held in place, and atoms that a translation of the slab relates share their constants.", "bands": "A band gathers nearby modes with one assignment, and gives their summed intensity and their mean wavenumber, weighted by the intensities of r²SCAN+rVV10's modes. Another method's modes, and those with every moving H replaced by D, are matched by overlap, and left out where that is poor. Modes under 300 cm⁻¹ aren't given, nor the slab's own, nor most that are dark because like groups move out of phase. A band's coupling is the kinetic energy that the held neighbours would have as free masses, as a share of its own. It's stated from 4%, where the band is less sure, and the band is left out from 8%, or from 30% for a ligand's own motion. Some that are given still lie among the slab's own phonons, and would mix with them.", "assignments": "Our code makes the assignments, by each bond's share of the potential energy and the bends' kinetic energies. Shares are rough for bends, and for bonds in a ring or a bridge, so a name with a share under half is unsure too. “On” lists a group's bonded neighbours, and a dash says nothing of a bond's order. Symmetric and antisymmetric compare a bridge's bonds to like atoms, and otherwise the like bonds of the atom that is named first. A skeletal bend changes the directions of the named atom's bonds to heavy atoms. Its share is scaled down above 1100 cm⁻¹, where such motion is mostly recoil. A group is called hydrogen-bonded if its H points towards a C, N, O or F within 2.2 Å, and weakly so within 2.6 Å. Those limits are 2.3 and 2.9 Å for a heavier chalcogen or halogen, and 1.8 and 2.05 Å for a hydride. A force constant is the Cartesian one between the bond's two atoms, along the bond, and not a valence one.", "intensities": "An intensity is the usual double-harmonic one, per mole of cells, for only the named directions of the field. The normal one is from the slope of the whole cell's dipole, so it includes the slab's screening, and is that for a field in the vacuum. That slope is found from the forces in fields of ±0.1 V/Å in PBEsol, and otherwise from the displacements. The in-plane one sums both directions, from PBEsol's Born charges by perturbation theory, with no dipole correction. These are rough on so few k-points, and what their sum misses zero by is taken off the slab's own heavy atoms. ", "anharmonicity": "“With anharmonicity” is an estimate for stretches of H, which takes each bond as a Morse oscillator whose exponent is from DFT's forces at ±0.06 Å, with one exponent for all of a carbon's H. It's rough for hydrogen-bonded groups."}, "known_errors": ["Against 27 measured bands of groups on oxides and nitrides, mostly as powders or films, r²SCAN+rVV10's wavenumbers (with anharmonicity for stretches of H, and otherwise harmonic) are a median 1.5% off, or 27 cm⁻¹, with 11 too high. 25 are within 6%, and the worst is 9% off. Of 24 differences of 20 cm⁻¹ or more between like bands, 19 have the right sign, and their median error is 60%. 2 more measured bands couldn't be matched with a calculated one. 1 hadn't finished, and couldn't turn the verdict. That missed our marks, which were a median of 2.5%, nine in ten within 6%, four signs in five, and differences to 50%.", "Intensities weren't checked on surfaces. In 21 measured bands of 8 small gases, r²SCAN+rVV10's are a median 18% off, and lie between 0.7 and 1.6 times the measured ones, which are themselves unsure by 10 to 20%.", "The former's intensities of over 10 km/mol changed by a median of under 1% (at most 87%).", "The former's intensities of over 10 km/mol changed by a median 3% (at most 25%).", "Wavenumbers are unscaled, and are for this one structure at rest, with its periodic images moving in phase. Overtones, Fermi resonances, line widths, temperature, other conformers and sites, and coupling to groups that are held are all left out."], "before_the_step": {"moving_atoms": "Al₄HfH₉O₁₀Cl₃", "modes_given": "28 of 81", "bands": [{"assignment": "O–H stretch of OH on two Al", "at": "O123 O125", "modes": 2, "harmonic_per_cm": {"r²SCAN+rVV10": 3859, "rev-vdW-DF2": 3725, "PBEsol": 3756}, "range_per_cm": [3857, 3861], "with_anharmonicity_per_cm": 3672, "harmonic_with_D_per_cm": 2810, "bond_Å": {"r²SCAN+rVV10": 0.958, "rev-vdW-DF2": 0.969, "PBEsol": 0.968}, "force_constant_eV_per_Å2": 51.0}, {"assignment": "O–H stretch of OH on two Al", "at": "O118", "modes": 1, "harmonic_per_cm": {"r²SCAN+rVV10": 3789, "rev-vdW-DF2": 3651, "PBEsol": 3660}, "with_anharmonicity_per_cm": 3601, "harmonic_with_D_per_cm": 2756, "bond_Å": {"r²SCAN+rVV10": 0.962, "rev-vdW-DF2": 0.973, "PBEsol": 0.974}, "force_constant_eV_per_Å2": 48.7}, {"assignment": "O–H stretch of weakly hydrogen-bonded OH on two Al", "at": "O113 O124", "modes": 2, "harmonic_per_cm": {"r²SCAN+rVV10": 3732, "rev-vdW-DF2": 3581, "PBEsol": 3554}, "range_per_cm": [3728, 3738], "with_anharmonicity_per_cm": 3529, "harmonic_with_D_per_cm": 2717, "bond_Å": {"r²SCAN+rVV10": 0.964, "rev-vdW-DF2": 0.976, "PBEsol": 0.978}, "force_constant_eV_per_Å2": 47.7, "hydrogen_bond": "2.33 Å from H to Cl"}, {"assignment": "O–H stretch of hydrogen-bonded OH on two Al", "at": "O133", "modes": 1, "harmonic_per_cm": {"r²SCAN+rVV10": 3709, "rev-vdW-DF2": 3559, "PBEsol": 3522}, "with_anharmonicity_per_cm": 3498, "harmonic_with_D_per_cm": 2701, "bond_Å": {"r²SCAN+rVV10": 0.964, "rev-vdW-DF2": 0.976, "PBEsol": 0.979}, "force_constant_eV_per_Å2": 47.2, "hydrogen_bond": "2.24 Å from H to Cl"}, {"assignment": "O–H stretch of hydrogen-bonded OH on two Al", "at": "O132", "modes": 1, "harmonic_per_cm": {"r²SCAN+rVV10": 3608, "rev-vdW-DF2": 3447, "PBEsol": 3418}, "with_anharmonicity_per_cm": 3402, "harmonic_with_D_per_cm": 2627, "bond_Å": {"r²SCAN+rVV10": 0.972, "rev-vdW-DF2": 0.985, "PBEsol": 0.988}, "force_constant_eV_per_Å2": 44.3, "hydrogen_bond": "2.07 Å from H to O"}, {"assignment": "O–H stretch of hydrogen-bonded OH on two Al and Hf", "at": "O114 O128", "modes": 2, "harmonic_per_cm": {"r²SCAN+rVV10": 3385, "rev-vdW-DF2": 3208, "PBEsol": 3169}, "range_per_cm": [3372, 3402], "with_anharmonicity_per_cm": 3158, "harmonic_with_D_per_cm": 2464, "bond_Å": {"r²SCAN+rVV10": 0.986, "rev-vdW-DF2": 1.0, "PBEsol": 1.004}, "force_constant_eV_per_Å2": 38.9, "hydrogen_bond": "2.03 Å from H to O"}, {"assignment": "bend of OH on two Al and Hf", "at": "O114 O128", "modes": 2, "harmonic_per_cm": {"r²SCAN+rVV10": 1106, "rev-vdW-DF2": 1098, "PBEsol": 1090}, "range_per_cm": [1101, 1112], "harmonic_with_D_per_cm": 825}, {"assignment": "bend of OH on two Al", "at": "O113 O118 O132 O133", "modes": 4, "harmonic_per_cm": {"r²SCAN+rVV10": 946, "rev-vdW-DF2": 930, "PBEsol": 925}, "range_per_cm": [918, 981], "by_field_per_cm": {"normal": 941, "in_plane": 947}, "harmonic_with_D_per_cm": 728}, {"assignment": "bend of OH on two Al and Hf", "at": "O114 O128", "share_percent": 76, "modes": 2, "harmonic_per_cm": {"r²SCAN+rVV10": 875, "rev-vdW-DF2": 846, "PBEsol": 832}, "range_per_cm": [848, 881], "by_field_per_cm": {"normal": 848, "in_plane": 875}, "harmonic_with_D_per_cm": 680}, {"assignment": "bend of OH on two Al", "at": "O124 O132", "share_percent": 80, "modes": 2, "harmonic_per_cm": {"r²SCAN+rVV10": 855, "rev-vdW-DF2": 838, "PBEsol": 828}, "range_per_cm": [852, 876], "by_field_per_cm": {"normal": 874, "in_plane": 853}}, {"assignment": "bend of OH on two Al", "at": "O123 O125", "coupling_percent": 4, "modes": 2, "harmonic_per_cm": {"r²SCAN+rVV10": 789, "rev-vdW-DF2": 773, "PBEsol": 757}, "range_per_cm": [789, 804], "normal_intensity_km_per_mol": {"r²SCAN+rVV10": 1.5, "rev-vdW-DF2": 1.2, "PBEsol": 1.9}}, {"assignment": "Hf–O stretch of O on two Al and Hf", "at": "O121", "share_percent": 44, "mixed_with": "Al–O stretch of O on two Al and Hf (38%)", "modes": 1, "harmonic_per_cm": {"r²SCAN+rVV10": 759, "rev-vdW-DF2": 734, "PBEsol": 736}, "bond_Å": {"r²SCAN+rVV10": 1.979, "rev-vdW-DF2": 1.99, "PBEsol": 1.979}, "force_constant_eV_per_Å2": 14.5}, {"assignment": "Al–O stretch of OH on two Al", "at": "O113 O118 O123 O124 O133", "share_percent": 73, "coupling_percent": 6, "modes": 5, "harmonic_per_cm": {"r²SCAN+rVV10": 697, "rev-vdW-DF2": 682, "PBEsol": 679}, "range_per_cm": [671, 711], "by_field_per_cm": {"normal": 703, "in_plane": 697}, "harmonic_with_D_per_cm": 683, "bond_Å": {"r²SCAN+rVV10": 1.804, "rev-vdW-DF2": 1.815, "PBEsol": 1.813}, "force_constant_eV_per_Å2": 11.8}, {"assignment": "antisymmetric Hf–Cl stretch of Cl on Hf", "at": "Cl157", "coupling_percent": 18, "modes": 1, "harmonic_per_cm": {"r²SCAN+rVV10": 306, "rev-vdW-DF2": 299, "PBEsol": 302}, "harmonic_with_D_per_cm": 308, "bond_Å": {"r²SCAN+rVV10": 2.408, "rev-vdW-DF2": 2.417, "PBEsol": 2.406}, "force_constant_eV_per_Å2": 9.0}], "strongest_left_out_for_their_coupling": ["Al–O stretch of OH on two Al", "bend of OH on two Al", "symmetric Al–O stretch of O on two Al and Hf", "symmetric Al–O stretch of OH on two Al and Hf", "antisymmetric Hf–O stretch of OH on two Al and Hf", "Al–O stretch of OH on two Al and Hf"], "agreement": "rev-vdW-DF2's wavenumbers lie a mean 3.0% below r²SCAN+rVV10's, and it agrees on the order of 24 of 24 pairs of bands 20 to 200 cm⁻¹ apart. PBEsol's wavenumbers lie a mean 3.6% below r²SCAN+rVV10's, and it agrees on the order of 24 of 24 pairs of bands 20 to 200 cm⁻¹ apart.", "positions_Å": "Al100 1.76 5.18 10.00; Al107 -0.88 4.66 10.47; Al109 3.58 3.10 10.44; Al110 2.70 7.82 10.47; O113 2.42 2.02 11.29; O114 1.56 6.69 11.41; O118 -1.99 3.55 11.38; O121 0.68 4.34 11.38; O123 5.10 2.68 11.32; O124 4.22 7.31 11.27; O125 -2.97 1.11 11.32; O128 3.16 4.69 11.39; O132 -0.41 1.54 11.37; O133 -1.27 6.22 11.28; H134 2.57 1.88 12.24; H135 0.65 7.07 11.39; H139 -1.60 3.26 12.21; H142 5.26 2.83 12.25; H143 4.32 7.35 12.23; H144 -2.80 1.34 12.23; H147 0.36 2.13 11.41; H148 -1.35 6.18 12.24; H150 3.95 5.29 11.41; Hf154 1.66 5.05 12.95; Cl155 3.43 6.29 14.08; Cl156 1.95 3.02 14.19; Cl157 -0.21 5.97 14.16"}, "after_the_step": {"moving_atoms": "Al₆HfH₈O₁₀Cl₂", "modes_given": "26 of 81", "bands": [{"assignment": "O–H stretch of OH on two Al", "at": "O123 O124 O133", "modes": 3, "harmonic_per_cm": {"r²SCAN+rVV10": 3843, "rev-vdW-DF2": 3711, "PBEsol": 3738}, "range_per_cm": [3824, 3862], "with_anharmonicity_per_cm": 3656, "harmonic_with_D_per_cm": 2798, "bond_Å": {"r²SCAN+rVV10": 0.959, "rev-vdW-DF2": 0.97, "PBEsol": 0.97}, "force_constant_eV_per_Å2": 50.6}, {"assignment": "O–H stretch of OH on two Al", "at": "O125", "modes": 1, "harmonic_per_cm": {"r²SCAN+rVV10": 3778, "rev-vdW-DF2": 3650, "PBEsol": 3662}, "with_anharmonicity_per_cm": 3589, "harmonic_with_D_per_cm": 2750, "bond_Å": {"r²SCAN+rVV10": 0.963, "rev-vdW-DF2": 0.973, "PBEsol": 0.974}, "force_constant_eV_per_Å2": 48.8}, {"assignment": "O–H stretch of weakly hydrogen-bonded OH on two Al and Hf", "at": "O128 O132", "modes": 2, "harmonic_per_cm": {"r²SCAN+rVV10": 3675, "rev-vdW-DF2": 3525, "PBEsol": 3510}, "range_per_cm": [3656, 3677], "by_field_per_cm": {"normal": 3656, "in_plane": 3677}, "with_anharmonicity_per_cm": 3478, "harmonic_with_D_per_cm": 2675, "bond_Å": {"r²SCAN+rVV10": 0.969, "rev-vdW-DF2": 0.981, "PBEsol": 0.983}, "force_constant_eV_per_Å2": 45.4, "hydrogen_bond": "2.31 Å from H to Cl or O"}, {"assignment": "O–H stretch of hydrogen-bonded OH on two Al", "at": "O114", "modes": 1, "harmonic_per_cm": {"r²SCAN+rVV10": 3657, "rev-vdW-DF2": 3509, "PBEsol": 3499}, "with_anharmonicity_per_cm": 3454, "harmonic_with_D_per_cm": 2663, "normal_intensity_km_per_mol": {"r²SCAN+rVV10": 0.0, "rev-vdW-DF2": 0.2, "PBEsol": 0.3}, "bond_Å": {"r²SCAN+rVV10": 0.969, "rev-vdW-DF2": 0.981, "PBEsol": 0.983}, "force_constant_eV_per_Å2": 45.6, "hydrogen_bond": "2.12 Å from H to O"}, {"assignment": "O–H stretch of hydrogen-bonded OH on two Al", "at": "O118", "modes": 1, "harmonic_per_cm": {"r²SCAN+rVV10": 3608, "rev-vdW-DF2": 3464, "PBEsol": 3396}, "with_anharmonicity_per_cm": 3387, "harmonic_with_D_per_cm": 2628, "bond_Å": {"r²SCAN+rVV10": 0.969, "rev-vdW-DF2": 0.981, "PBEsol": 0.986}, "force_constant_eV_per_Å2": 44.9, "hydrogen_bond": "2.29 Å from H to Cl"}, {"assignment": "bend of OH on two Al", "at": "O118 O125", "modes": 1, "harmonic_per_cm": {"r²SCAN+rVV10": 1055, "rev-vdW-DF2": 1034, "PBEsol": 1042}, "harmonic_with_D_per_cm": 786, "normal_intensity_km_per_mol": {"r²SCAN+rVV10": 0.7, "rev-vdW-DF2": 0.3, "PBEsol": 0.2}, "in_plane_intensity_km_per_mol": {"PBEsol": 0.7}}, {"assignment": "bend of OH on two Al", "at": "O114 O125", "share_percent": 73, "mixed_with": "bend of OH on two Al and Hf (17%)", "modes": 2, "harmonic_per_cm": {"r²SCAN+rVV10": 934, "rev-vdW-DF2": 912, "PBEsol": 908}, "range_per_cm": [928, 943], "harmonic_with_D_per_cm": 721}, {"assignment": "bend of OH on two Al and Hf", "at": "O132", "share_percent": 61, "mixed_with": "bend of OH on two Al (17%)", "modes": 1, "harmonic_per_cm": {"r²SCAN+rVV10": 920, "rev-vdW-DF2": 892, "PBEsol": 880}}, {"assignment": "bend of OH on two Al and Hf", "at": "O128", "share_percent": 42, "mixed_with": "symmetric Hf–O stretch of O on two Al and Hf (17%)", "modes": 2, "harmonic_per_cm": {"r²SCAN+rVV10": 878, "rev-vdW-DF2": 858, "PBEsol": 848}, "range_per_cm": [871, 881]}, {"assignment": "bend of OH on two Al", "at": "O114 O123 O124 O125 O133", "share_percent": 75, "mixed_with": "bend of OH on two Al and Hf (15%)", "coupling_percent": 4, "modes": 5, "harmonic_per_cm": {"r²SCAN+rVV10": 828, "rev-vdW-DF2": 812, "PBEsol": 805}, "range_per_cm": [804, 858], "by_field_per_cm": {"normal": 823, "in_plane": 829}}, {"assignment": "antisymmetric Hf–O stretch of O on two Al and Hf", "at": "O113", "share_percent": 51, "mixed_with": "skeletal bend at Al on six O (21%)", "coupling_percent": 5, "modes": 1, "harmonic_per_cm": {"r²SCAN+rVV10": 777, "rev-vdW-DF2": 760, "PBEsol": 752}, "harmonic_with_D_per_cm": 794, "bond_Å": {"r²SCAN+rVV10": 1.921, "rev-vdW-DF2": 1.928, "PBEsol": 1.923}, "force_constant_eV_per_Å2": 21.7}, {"assignment": "bend of OH on two Al", "at": "O118", "share_percent": 69, "coupling_percent": 4, "modes": 1, "harmonic_per_cm": {"r²SCAN+rVV10": 756, "rev-vdW-DF2": 749, "PBEsol": 767}, "normal_intensity_km_per_mol": {"r²SCAN+rVV10": 0.2, "rev-vdW-DF2": 2.9, "PBEsol": 0.7}}, {"assignment": "bend of OH on two Al and Hf", "at": "O128", "share_percent": 64, "modes": 1, "harmonic_per_cm": {"r²SCAN+rVV10": 742, "rev-vdW-DF2": 740, "PBEsol": 739}}, {"assignment": "Al–O stretch of OH on two Al and Hf", "at": "O128", "share_percent": 55, "coupling_percent": 5, "modes": 1, "harmonic_per_cm": {"r²SCAN+rVV10": 693, "rev-vdW-DF2": 678, "PBEsol": 676}, "bond_Å": {"r²SCAN+rVV10": 1.818, "rev-vdW-DF2": 1.827, "PBEsol": 1.822}, "force_constant_eV_per_Å2": 10.8}, {"assignment": "antisymmetric Al–O stretch of OH on two Al", "at": "O118", "share_percent": 40, "coupling_percent": 7, "modes": 1, "harmonic_per_cm": {"r²SCAN+rVV10": 618, "rev-vdW-DF2": 605, "PBEsol": 600}, "bond_Å": {"r²SCAN+rVV10": 1.833, "rev-vdW-DF2": 1.845, "PBEsol": 1.844}, "force_constant_eV_per_Å2": 9.4}, {"assignment": "Al–O stretch of OH on two Al and Hf", "at": "O132", "share_percent": 27, "mixed_with": "motion of the slab's own bonds (19%); bend of OH on two Al (18%)", "coupling_percent": 7, "modes": 1, "harmonic_per_cm": {"r²SCAN+rVV10": 608, "rev-vdW-DF2": 595, "PBEsol": 597}, "bond_Å": {"r²SCAN+rVV10": 1.873, "rev-vdW-DF2": 1.883, "PBEsol": 1.878}, "force_constant_eV_per_Å2": 6.7}, {"assignment": "Hf–Cl stretch of Cl on Hf", "at": "Cl156", "share_percent": 69, "coupling_percent": 19, "modes": 1, "harmonic_per_cm": {"r²SCAN+rVV10": 329, "rev-vdW-DF2": 322, "PBEsol": 327}, "harmonic_with_D_per_cm": 325, "bond_Å": {"r²SCAN+rVV10": 2.409, "rev-vdW-DF2": 2.416, "PBEsol": 2.395}, "force_constant_eV_per_Å2": 10.0}], "strongest_left_out_for_their_coupling": ["Al–O stretch of OH on two Al", "skeletal bend at Al on six O", "antisymmetric Al–O stretch of OH on two Al", "bend of OH on two Al", "antisymmetric Al–O stretch of O on two Al and Hf", "symmetric Al–O stretch of OH on two Al"], "agreement": "rev-vdW-DF2's wavenumbers lie a mean 2.5% below r²SCAN+rVV10's, and it agrees on the order of 43 of 43 pairs of bands 20 to 200 cm⁻¹ apart. PBEsol's wavenumbers lie a mean 2.6% below r²SCAN+rVV10's, and it agrees on the order of 42 of 43 pairs of bands 20 to 200 cm⁻¹ apart.", "positions_Å": "Al99 2.72 0.50 10.15; Al100 1.77 5.21 10.15; Al104 -1.82 2.09 10.10; Al106 0.03 -0.01 10.46; Al107 -0.92 4.67 10.43; Al109 3.59 3.07 10.43; O113 2.45 1.95 11.32; O114 1.58 6.65 11.34; O118 -2.03 3.54 11.33; O121 0.57 4.30 11.35; O123 5.12 2.64 11.30; O124 4.22 7.32 11.31; O125 -2.95 1.15 11.36; O128 3.05 4.50 11.41; O132 -0.27 1.53 11.48; O133 -1.31 6.20 11.35; H134 5.18 2.81 12.24; H135 0.67 6.96 11.46; H139 -1.75 3.36 12.24; H143 4.34 7.50 12.24; H144 -2.96 1.57 12.22; H147 -0.82 1.29 12.23; H148 -1.60 5.97 12.24; H150 3.72 5.12 11.72; Hf154 1.28 2.95 12.48; Cl156 2.75 3.33 14.34; Cl157 -0.63 2.65 14.10"}, "difference_spectrum": {"about": "r²SCAN+rVV10's harmonic spectrum of the moving groups alone, after the step less before, for a field along the normal, with Gaussian lines 20 cm⁻¹ wide at half height. These are its largest peaks above 1150 cm⁻¹ that come from the bands given, each as the km/mol of one line of the same height. A band that only shifts makes a loss beside a gain, though one of the two can be too low or too weak to be listed. Gases aren't included. Nor are any groups that were held, whose intensities can change by as much or more, as an adsorbate screens or turns them.", "peaks": [{"per_cm": 3858, "mostly": "O–H stretch of OH on two Al"}, {"per_cm": 3835, "mostly": "O–H stretch of OH on two Al"}, {"per_cm": 3793, "mostly": "O–H stretch of OH on two Al"}, {"per_cm": 3775, "mostly": "O–H stretch of OH on two Al"}, {"per_cm": 3734, "mostly": "O–H stretch of weakly hydrogen-bonded OH on two Al"}, {"per_cm": 3656, "mostly": "O–H stretch of weakly hydrogen-bonded OH on two Al and Hf"}, {"per_cm": 3607, "mostly": "O–H stretch of hydrogen-bonded OH on two Al"}, {"per_cm": 3402, "mostly": "O–H stretch of hydrogen-bonded OH on two Al and Hf"}, {"per_cm": 3372, "mostly": "O–H stretch of hydrogen-bonded OH on two Al and Hf"}], "held_groups": "By PBEsol's forces in fields of ±0.1 V/Å, and with each bond as a local mode, the held bonds' stretches' summed normal intensity goes from 65 to 54 km/mol for 11 O–H."}, "run_times": ["r²SCAN+rVV10 relaxation in VASP, after a rough warm-up in PBEsol, 2 runs (155 to 157 atoms): 823 to 4,842 s each on 32 vCPUs (AMD EPYC, Intel Xeon).", "r²SCAN+rVV10 force constants and dipole derivatives by finite differences in VASP, after a rough warm-up in PBEsol, 24 runs (155 to 157 atoms): 1,523 to 8,750 s each on 32 vCPUs (AMD EPYC, Intel Xeon).", "rev-vdW-DF2 relaxation in VASP, after a rough warm-up in PBEsol, 2 runs (155 to 157 atoms): 2,120 to 4,863 s each on 16 vCPUs (AMD EPYC).", "rev-vdW-DF2 force constants and dipole derivatives by finite differences in VASP, after a rough warm-up in PBEsol, 21 runs (155 to 157 atoms): 1,146 to 22,461 s each on 16 vCPUs (AMD EPYC, Intel Xeon).", "PBEsol relaxation in VASP, after a rough warm-up in PBEsol, 2 runs (155 to 157 atoms): 1,367 to 1,378 s each on 16 vCPUs (AMD EPYC).", "PBEsol force constants and dipole derivatives by finite differences in VASP, after a rough warm-up in PBEsol, 21 runs (155 to 157 atoms): 628 to 4,424 s each on 16 vCPUs (AMD EPYC, Intel Xeon).", "PBEsol Born charges by perturbation theory in VASP, after a rough warm-up in PBEsol, 2 runs (155 to 157 atoms): 17,571 to 21,705 s each on 16 vCPUs (AMD EPYC).", "PBEsol forces in two fields along the normal in VASP, after a rough warm-up in PBEsol, 2 runs (155 to 157 atoms): 427 to 711 s each on 16 vCPUs (AMD EPYC)."]}